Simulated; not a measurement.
{"formula": "AgAlSiO4", "space_group": "I-4", "property": "Seebeck coefficient against doping and temperature", "of": {"carriers": "holes"}, "method": {"name": "Boltzmann equation at a constant relaxation time, on r²SCAN's bands with spin–orbit coupling", "program": "The DFT code and BoltzTraP2 26.3.1", "known_error": "In our only tests with gaps over 1 eV in r²SCAN, on three oxides and TiCoSb, whose gaps reach 2.2 eV, it fell short of all 14 measured coefficients, typically by a third."}, "notes": ["BoltzTraP2 interpolated the bands from 109 k-points that symmetry leaves distinct, and misses further points near the edges by about 1 meV.", "Each mass is that of one parabolic band with as many holes and the same conductivity or Seebeck coefficient.", "The values without an axis are for grains of all orientations side by side.", "While one sign of carrier conducts, the coefficient depends on how the relaxation time changes with energy, and not on its length. The second set of values has scattering in proportion to the density of states, which in doped crystals missed measurements by more, nearly always falling short, and sometimes had the wrong sign.", "Doping only moves the Fermi level in the static crystal's bands, which is crude at 10²¹ per cm³. Phonon drag and polarons are left out, and whether the crystal can be so doped or so heated isn't calculated.", "The remaining notes are on the crystal's structure and ground state.", "r²SCAN puts Cu's and Ag's filled d levels too high, so such a compound's gap is typically 0.8 to 1.5 eV too narrow, and can close."], "caution": "Some of these results are doubtful; see the notes after them.", "values": {"net_doping_per_cm3": [1e+18, 1e+19, 1e+20, 1e+21], "seebeck_coefficient_microvolt_per_K": {"300 K": [792, 594, 396, 205], "600 K": [843, 644, 446, 247], "900 K": [856, 658, 459, 258]}, "seebeck_coefficient_with_scattering_by_density_of_states_microvolt_per_K": {"300 K": [724, 526, 330, 152], "600 K": [824, 625, 427, 234], "900 K": [863, 664, 466, 269]}, "seebeck_coefficient_by_axis_microvolt_per_K": {"a": {"300 K": [790, 591, 394, 203], "600 K": [840, 641, 443, 243], "900 K": [853, 654, 456, 255]}, "c": {"300 K": [802, 603, 406, 214], "600 K": [855, 656, 458, 259], "900 K": [868, 670, 471, 271]}}, "conductivity_over_relaxation_time_1e18_per_ohm_m_s": {"300 K": [0.0044, 0.044, 0.44, 4.1], "600 K": [0.0032, 0.032, 0.31, 3.0], "900 K": [0.0024, 0.024, 0.24, 2.3]}, "conductivity_over_relaxation_time_by_axis_1e18_per_ohm_m_s": {"a": {"300 K": [0.0054, 0.054, 0.53, 5.0], "600 K": [0.0038, 0.038, 0.38, 3.6], "900 K": [0.0028, 0.028, 0.28, 2.7]}, "c": {"300 K": [0.0025, 0.025, 0.25, 2.4], "600 K": [0.0019, 0.019, 0.19, 1.9], "900 K": [0.0016, 0.016, 0.16, 1.5]}}, "fermi_level_below_the_valence_band_top_eV": {"300 K": [-0.17, -0.12, -0.06, 0.01], "600 K": [-0.41, -0.29, -0.17, -0.05], "900 K": [-0.66, -0.48, -0.3, -0.11]}, "conductivity_mass_in_electron_masses": {"300 K": [6.4, 6.4, 6.4, 6.8], "600 K": [8.9, 8.9, 9.0, 9.3], "900 K": [12, 12, 12, 12]}, "seebeck_mass_in_electron_masses": {"300 K": [10, 10, 10, 10], "600 K": [7.5, 7.5, 7.4, 7.1], "900 K": [5.5, 5.5, 5.5, 5.2]}, "highest_power_factor_over_relaxation_time_1e10_W_per_m_K2_s": {"300 K": 17, "600 K": 18, "900 K": 15}, "doping_at_that_power_factor_per_cm3": {"300 K": 1e+21, "600 K": 1e+21, "900 K": 1e+21}, "seebeck_coefficient_at_that_power_factor_microvolt_per_K": {"300 K": 205, "600 K": 247, "900 K": 258}, "gap_of_these_bands_eV": 2.67}, "structure": {"cell": {"a": 4.991, "c": 7.614}, "sites": [["Ag", "2a", 0, 0, 0], ["Al", "2b", 0, 0, 0.5], ["Si", "2c", 0, 0.5, 0.25], ["O", "8g", 0.1246, 0.2633, 0.3716]], "relaxed_in": "r²SCAN", "starting_structure": "a calculated one from the Alexandria database"}, "ground_state": {"method": "r²SCAN", "program": "dft", "energy_above_hull_meV_per_atom": 30, "magnetic_order": "none"}, "notes_on_the_results": {"notes": ["The holes are so heavy that they may hop rather than move in bands, which the calculation assumes.", "The bands have a gap of 2.67 eV, against a gap of 2.74 eV without spin–orbit coupling.", "Within 0.3 eV of their top, the valence bands have maxima at a point near k = (0.09, 0.67, 0.01) (4 valleys, in one spin–orbit branch) and at the zone-boundary point k = (0.5, 0, 0.5) (2 valleys, in one spin–orbit branch, 0.05 eV lower). Here k is in the reciprocal axes of the conventional cell. Valleys with a barrier of under 15 meV between them count as one. Where the coupling parts the spins, a valley that is named for a point may lie beside it.", "The highest power factor is sought among the dopings of 10¹⁷ to 10²¹ per cm³ that give the coefficient the carriers' own sign, and leave the Fermi level within 0.5 eV of the gap. At 300, 600 and 900 K it is still rising at one of those limits."]}, "run_times": {"this_property": ["r²SCAN+SOC single point with band energies, 2 runs (7 atoms, 5×5×5 k-mesh): 8 s (bands at 67 k-points) and 9 s (bands at 61 k-points) on 16 vCPUs (AMD EPYC).", "r²SCAN+SOC single point with band energies (7 atoms, 5×5×5 k-mesh, bands at 21 k-points): 12 s on 4 vCPUs (AMD EPYC).", "BoltzTraP2, band interpolation and Boltzmann transport (7 atoms, 12 bands, 109 irreducible k-points): 12 s on 4 vCPUs (Intel Xeon).", "BoltzTraP2, band interpolation and search for valleys (7 atoms, 12 bands, 109 irreducible k-points): 3 s on 4 vCPUs (AMD EPYC).", "Together these used 6.3 vCPU-minutes."]}}